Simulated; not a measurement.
{"formula": "GeS2", "space_group": "P2_1/c", "property": "relaxed structure and ground state", "method": {"name": "RPBE", "program": "dft", "in_general": "The crystal is relaxed with density functional theory in a plane-wave PAW code, using RPBE, a GGA functional, with spin. DFT starts from a learned potential's guess (PET-MAD or PET-OMat) where that lies near the starting structure, and from the starting structure too where the guess goes far. A few collinear magnetic orders are tried wherever a moment survives, and the relaxation keeps the starting symmetry unless such an order lowers it. All this is at 0 K, for perfectly ordered crystals, without zero-point energy, spin–orbit coupling, a Hubbard U or long-range dispersion forces."}, "caution": "Some of these results are doubtful; see the notes after them.", "structure": {"cell": {"a": 7.005, "b": 17.019, "c": 14.9, "beta": 90.78}, "sites": [["Ge", "4e", 0.179, 0.0809, 0.2701], ["Ge", "4e", 0.1355, 0.7657, 0.7876], ["Ge", "4e", 0.3645, 0.2332, 0.7124], ["Ge", "4e", 0.321, 0.5798, 0.7299], ["S", "4e", 0.1122, 0.2482, 0.6171], ["S", "4e", 0.134, 0.6122, 0.2279], ["S", "4e", 0.1416, 0.6795, 0.6723], ["S", "4e", 0.2172, -0.0254, 0.3597], ["S", "4e", 0.2828, 0.0264, 0.1403], ["S", "4e", 0.3584, 0.3195, 0.8277], ["S", "4e", 0.366, 0.1111, 0.7721], ["S", "4e", 0.3878, 0.7507, 0.8829]], "relaxed_in": "RPBE", "starting_structure": "a measured one from the Crystallography Open Database", "before_relaxation": {"space_group": "P2_1/c", "cell": {"a": 6.72, "b": 16.101, "c": 11.436, "beta": 90.88}, "sites": [["Ge", "4e", 0.157, 0.1531, 0.2787], ["Ge", "4e", 0.1734, 0.6927, 0.7777], ["Ge", "4e", 0.3286, 0.1514, 0.7202], ["Ge", "4e", 0.3396, 0.5026, 0.7057], ["S", "4e", 0.0728, 0.1681, 0.6], ["S", "4e", 0.1687, 0.6773, 0.2141], ["S", "4e", 0.1767, 0.6091, 0.6236], ["S", "4e", 0.221, 0.037, 0.3774], ["S", "4e", 0.2708, 0.1126, 0.1067], ["S", "4e", 0.3274, 0.2436, 0.8631], ["S", "4e", 0.3339, 0.0255, 0.7989], ["S", "4e", 0.4211, 0.6684, 0.902]]}}, "values": {"volume_Å3_per_atom": 37.01, "density_g_per_cm3": 2.05, "formation_energy_eV_per_atom": -0.34, "band_gap_eV": 2.29, "magnetic_order": "none"}, "measured": ["The calculation began from the structure of COD 2106673 (Dittmar and Schäfer, Acta Crystallographica B 31, 2060, 1975)."], "notes_on_the_results": {"notes": ["Relaxed GeS₂: space group P2_1/c, 48 atoms in the primitive cell, 37.01 Å³ per atom, 2.05 g/cm³", "Neighbours: Ge1, Ge2, Ge3 and Ge4 have 4 S at 2.26 to 2.28 Å [GeS₄ tetrahedron, angles 98 to 116°]. S1, S2, S3, S4, S5, S6, S7 and S8 have 2 Ge at 2.26 to 2.28 Å (82 to 103° apart). The shortest Ge–Ge distance is 2.97 Å.", "The strongest bonds, judged by their lengths, form layers, and the shortest contact between those is S–S at 4.79 Å.", "DFT ends in this structure both from the starting structure and from a learned potential's guess.", "Formation energy: −0.340 eV per atom, from Ge (space group Fd-3m) and orthorhombic S₈ (space group Fddd).", "Magnetism: no moments survive from a start with parallel spins.", "Band gap (RPBE): 2.29 eV. Whether it is direct is left open, since the calculated cell is nearly 2 copies of a smaller one, whose bands it folds together."], "on_the_method": {"caveats": ["Its layers, chains or molecules are all but unbound in this functional, so its volume probably depends on where the relaxation stopped."]}}, "run_times": {"this_calculation": ["The learned potential PET-MAD, first guess at the structure, which DFT may not use (48 atoms): 14 s on 4 vCPUs (Intel Xeon).", "RPBE single point, 2 runs (48 atoms, 8 k-points, spin-polarised): 23 to 51 s each on 16 vCPUs.", "RPBE relaxation, 7 runs (48 atoms): from 10 s (6 k-points, 2 steps) to 72 s (6 k-points, 15 steps) on 16 vCPUs, summing to 3.8 min.", "RPBE single point with band energies, 2 runs (48 atoms, 6 k-points): 35 s (bands at 27 k-points) and 45 s (bands at 33 k-points) on 16 vCPUs (Intel Xeon).", "Together these used 1.7 vCPU-hours."]}}